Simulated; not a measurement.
{"formula": "TiCl2", "space_group": "Pc", "property": "effective masses", "method": {"name": "r²SCAN+U+rVV10 without spin–orbit coupling or phonons, as the bare bands' conductivity masses, averaged over each edge's carriers at 300 K", "program": "The DFT code and BoltzTraP2 26.3.1"}, "notes": ["The layers lie in the bc plane.", "A carrier's mass is the harmonic mean over directions.", "The distance to the next band is the least at one k-point, among the states within 0.1 eV of the edge.", "The moments are held in their order, which a real crystal may have lost at 300 K. Another order, even of nearly the same energy, can halve or double a heavy mass.", "Values are capped at 50 mₑ. A heavier mass is only rough, and the interpolation's noise can make it far too light.", "These masses can depend strongly on the U, and with the same U two codes differed by a quarter in one of our tests. Real carriers in such a crystal may hop as small polarons, which are left out.", "The remaining notes are on the crystal's structure and ground state.", "In our tests on five chlorides and bromides, the gap in r²SCAN with a U was up to 1.5 eV too narrow.", "r²SCAN+U+rVV10 can choose the wrong magnetic order, or give one to a crystal that really has none.", "With a U, an order of the d orbitals can distort a crystal far more than it really does."], "caution": "Some of these results are doubtful; see the notes after them.", "values": {"electron_mass_mₑ": 3.9, "electron_masses_by_direction_mₑ": {"along c": 1.8, "along b": 6.7, "normal to the bc plane": 18}, "electron_mass_within_layers_mₑ": 2.8, "electron_density_of_states_mass_mₑ": 6.6, "effective_density_of_conduction_states_at_300_K_per_cm3": 4.2e+20, "distance_to_the_next_conduction_band_of_its_spin_eV": 0.44, "hole_mass_mₑ": 4.7, "hole_masses_by_direction_mₑ": {"along c": 2.3, "along b": 4.8, "normal to the bc plane": "over 50"}, "hole_mass_within_layers_mₑ": 3.1, "hole_density_of_states_mass_mₑ": 7.6, "effective_density_of_valence_states_at_300_K_per_cm3": 5.3e+20, "distance_to_the_next_valence_band_of_its_spin_eV": 0.05}, "structure": {"cell": {"a": 6.56, "b": 3.429, "c": 6.073, "beta": 107.79}, "sites": [["Ti", "2a", 0, 0.2428, 0], ["Cl", "2a", 0.2536, 0.254, 0.4085], ["Cl", "2a", 0.7464, 0.254, 0.2412]], "relaxed_in": "r²SCAN+U+rVV10 (U = 1.4 eV on Ti)", "starting_structure": "a calculated one from the Open Quantum Materials Database"}, "ground_state": {"method": "r²SCAN+U+rVV10", "program": "dft", "energy_above_hull_meV_per_atom": 114, "magnetic_order": "antiferromagnetic", "kind_of_order_is_decided_in_this_method": false}, "notes_on_the_results": {"notes": ["Holes: 2.34 mₑ along c, 4.79 along b and 920 normal to the bc plane, with a harmonic mean of 4.71. Within the layers the mass runs from 2.34 mₑ along c to 4.79 along b, with a harmonic mean of 3.15. Their density-of-states mass, with all bands and valleys, is 7.62 mₑ. At the edge's own wavevector, the next band of its spin lies 0.25 eV lower. Among the states within 0.1 eV of the edge, that vertical distance falls to about 0.05 eV.", "The magnetic cell is twice as large as the crystal's primitive cell. That folds the bands, so the next band can be the same one, brought from another wavevector.", "The remaining notes are on the crystal's structure and ground state.", "The crystal's structure is within 0.1 Å of space group R3m.", "The crystal's relaxation began in space group R3m with 3 atoms in the primitive cell, and didn't keep that symmetry.", "The crystal lies 114 meV per atom above another structure of this formula, a measured one (COD 9009121) in space group P-3m1.", "The magnetic order is undecided, since the states that were compared may fill their orbitals differently."], "on_the_method": {"known_error": "We have no test on magnets or on bands as narrow as its electrons' and holes', whose masses depend strongly on the functional and the U, and whose real carriers often hop as small polarons."}}, "run_times": {"this_property": ["r²SCAN+U+rVV10 single point with band energies, 5 runs (12 atoms, 144 k-points, spin-polarised): from 20 s (bands at 1 k-point) to 62 s (bands at 320 k-points) on 16 vCPUs (Intel Xeon), summing to 3.7 min.", "BoltzTraP2, band interpolation and Boltzmann transport (12 atoms, 8 bands, 318 irreducible k-points): 4 s on 4 vCPUs (AMD EPYC).", "Together these used 60 vCPU-minutes."]}}